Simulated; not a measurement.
{"formula": "LaIr2PdAl4", "space_group": "R-3m", "property": "optical response and colour of a metal", "method": {"name": "r²SCAN", "program": "dft", "known_error": "In our tests on 21 metals, its reflectance near 633 nm missed the measured one by 4 percentage points in the median, but by 19 to 28 in copper, TiN and AuAl₂, and in an earlier test by 38 in VN."}, "notes": ["The spectrum is that of independent particles, without local fields or spin–orbit coupling. The free electrons' damping isn't calculated, but taken as 0.1 eV. The transitions between bands are smeared by 0.1 eV, and their lifetimes, which would smooth peaks and dips, are left out.", "A reflectance is a flat surface's at normal incidence, and the colour is that of its mirror reflection in daylight. They and ε are means over polarisations. The film is free-standing and has that mean ε, and the sunlight is AM1.5G. The sphere is far smaller than the wavelength, and a value for a range is a mean over photon energy.", "r²SCAN misplaces the f levels of La, so the transitions from or to them are unreliable.", "The lowest plasmon is taken as the first energy at which ε₁ rises through zero with an ε₂ under 2, or under 5 if that zero is sharp. The strongest peak of energy loss can lie far higher. Over 8 eV ε₁ often grazes zero, so the plasmon can be many eV wide, and another zero could have counted. Its energy hasn't been tested against measurement."], "structure": {"cell": {"a": 4.232, "c": 27.319}, "sites": [["La", "3a", 0, 0, 0], ["Ir", "6c", 0, 0, 0.2291], ["Pd", "3b", 0, 0, 0.5], ["Al", "6c", 0, 0, 0.1318], ["Al", "6c", 0, 0, 0.4081]], "relaxed_in": "r²SCAN", "starting_structure": "a calculated one from the Alexandria database"}, "values": {"unscreened_plasma_energy_of_free_electrons_eV": 4.25, "least_unscreened_plasma_energy_over_polarisations_eV": 2.68, "polarisation_of_plasmon_and_onset": "across c", "lowest_plasmon_eV": 16.15, "interband_onset_eV": null, "reflectance_percent": {"450 nm": 49, "550 nm": 55, "633 nm": 55, "650 nm": 56}, "permittivity_at_633_nm": {"ε1": -2.8, "ε2": 16}, "interband_ε2": {"0.5 eV": 44, "0.75 eV": 56, "1 eV": 42, "1.25 eV": 27, "1.5 eV": 20, "2 eV": 15, "3 eV": 9.0, "5 eV": 5.8}, "plasmonic_quality_−ε1/ε2_at_633_nm": 0.18, "colour_CIELAB": {"L*": 78, "a*": -2, "b*": 5, "C*": 5}, "sunlight_absorbed_by_an_opaque_piece_percent": 41, "daylight_through_a_10_nm_film_percent": 29, "width_of_hyperbolic_range_eV": 0.0, "absorption_of_a_small_sphere_in_water_um2_per_um3": {"400 to 700 nm": 21, "700 to 1350 nm": 5.7}, "mean_interband_ε2_from_800_to_2500_nm": 39}, "ground_state": {"method": "r²SCAN", "program": "dft", "energy_above_hull_meV_per_atom": 75, "magnetic_order": "none"}, "notes_on_the_results": {"notes": ["The free electrons' plasma energy is 4.25 eV (4.9 across c and 2.7 along c). The plasmon is given for light polarised across c, where the crystal conducts best. That polarisation's ε₁ first rises through zero at 3.63 eV, but with an ε₂ of 8.0 that is too damped to count as a plasmon. The lowest zero that is sharp, or has little loss, is the plasmon at 16.15 eV.", "Up to 8 eV, the mean ε₂ of the transitions between bands has local peaks of 57 at 0.7 eV and 6.6 at 6.4 eV. For light polarised across c, the ε₂ of the transitions between bands is already over 1 at 0.3 eV, the lowest energy that is looked at, so no onset is given. A clear window, in which it stays under 1 just above the plasmon, is looked for only where the plasmon lies under 5 eV.", "At 633 nm, by axis, ε is −6.2 + 15i across c and 4.0 + 16i along c. Depending on the polarisation, it reflects 59% across c and 47% along c, a contrast of 12 points.", "Between 0.5 and 5 eV, a small sphere of it in water absorbs with its most prominent peak at 4.64 eV, where its cross-section for each volume is 66 μm² per μm³ and ε is −1.0 + 5.3i for the polarisation that absorbs most. The sphere's plasmon needs ε₁ near −3.5 and a small ε₂.", "From 1.50 eV to 2.75 eV, ε₁ is negative for one polarisation and positive for another, and that is the widest of several such stretches. But to count as hyperbolic it has to be larger in size than ε₂ in both, and no such range is 0.05 eV wide. Within that stretch it comes nearest at 1.84 eV, where ε is −8.5 + 17i across c and 4.8 + 15i along c."]}, "run_times": {"this_property": ["r²SCAN single point with independent-particle optics (8 atoms, 400 k-points, 108 bands, k·p interpolation between the k-points): 37 s on 4 vCPUs (AMD EPYC)."]}}